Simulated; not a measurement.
{"step": "iPr-dad* → CH3CH(CH3)NCHCHNC(CH3)CH3* + H*", "abbreviations": {"iPr-dad": "1,4-diisopropyl-1,4-diazabutadiene, C8H16N2"}, "face": "NiSi(111)", "about": "Part of a network of reactions for the thermal atomic layer deposition of NiSi on itself. The slab was cut from the crystal at rev-vdW-DF2's lattice (a = 5.156, b = 3.364, c = 5.600 Å), and is 8.2 Å thick, with its lowest 57% of atoms held and Ni and Si outermost. In rev-vdW-DF2 it had the lowest surface energy, by only 1 to 3%, of 39 endings of 9 low-index faces that aren't polar, each in its smallest cell, at chemical potentials midway between those of the film's equilibria with its two neighbouring solids. In rev-vdW-DF2's tests of this slab with Cl, CO and an adatom, a finer k-mesh than the energies' moved an energy of adsorption by up to 0.01 eV (0.8%), a wider cell (where the site was the same) by 0.009 eV (0.7%), and more held layers by 0.03 eV (2.3%), where the percentages are of those energies' mean size.", "method": "Plane-wave PAW DFT in our DFT code. rev-vdW-DF2 made the structures and vibrations, from starts that learned potentials proposed, and r²SCAN+rVV10, optB88-vdW and RPBE are single points on those structures. optB88-vdW is close kin to rev-vdW-DF2, so their agreement shows little, and RPBE has no dispersion, so it binds large fragments too weakly. A star marks what is adsorbed. Each fragment is alone in its cell on a clean face, where a film that grows is crowded and rough. Energies are electronic, with no zero-point energy unless they say so. The slab is Ni56Si64, with its lowest 68 atoms held, in a cell of 1.54 nm² by 25 Å, with a dipole correction. Its k-mesh is 2×2 shifted for structures and 3×3 shifted for energies, which are extrapolated from a Gaussian smearing of 0.2 eV. Each energy had a search for lower electronic states. rev-vdW-DF2's also tested for a magnet, and the other methods have spin only where it found one. Wavenumbers are with the slab held still, so by the reduced mass the stretch of a bond to one of its atoms is too low, by up to about half where that atom is much the lighter. Reactants and products are each at their lowest found, and apart, from runs that aren't among those timed here. Free molecules and solids were relaxed in rev-vdW-DF2 too, in cells and meshes of their own, and each method has one cutoff for them and the slab. Atoms count as bonded within 1.22 times the sum of their covalent radii plus 0.1 Å, and hollows of different stacking aren't told apart.", "search": "The learned potential PET-MAD began 18 scans and 40 guesses with the bonds half made, and refined the lowest, which it also tried at 24 other places. Another learned potential climbed from 32 copies of the lowest tops. DFT tried 4 of the lowest paths, and a lower one may exist. Moves between sites and conformers are taken to be faster than the step. One calculator jumped between all these structures, which is the likely cause of any warning on its trajectory's energy.", "known_errors": ["Against 15 barriers of small molecules on Ru, Rh, Ir and NiAl, derived from measurements (three are those of functionals that match molecular beams, one of them RPBE), the mean absolute error was 0.41 eV (46% of the mean size) in rev-vdW-DF2, 0.50 (55%) in r²SCAN+rVV10, 0.35 (39%) in optB88-vdW and 0.16 (18%) in RPBE. On average rev-vdW-DF2 put the 7 from the gas 0.56 eV (77%) too low, the 5 splittings on the surface 0.29 eV (31%) too low and the 3 recombinations 0.28 eV (22%) too high. In rev-vdW-DF2, 29 differences between them of over 0.2 eV (0.87 on average) were 58% off, and 86% had the right sign. So rev-vdW-DF2 missed our pass mark (0.2 eV and 25%, with differences under 50% off and 85% right in sign). RPBE met it. Trends between faces are barely tested. No measured case had a halogen, a precursor or a large ligand, or was on Mo or a silicide.", "A random 162 steps were searched again on PET-MAD alone, about three times as hard and from another seed. In rev-vdW-DF2 its top was over 0.1 eV lower (about 14% of a typical barrier) in 24, and that much higher in 11. Only 10 of the lower ones were converged saddles that lead to the products, and those were at most 0.5 eV lower.", "As a test of the program alone, VASP made r²SCAN+rVV10 single points on the same structures for 1099 steps of smaller fragments without spin. Its barriers differed from our DFT code's by a mean 0.004 eV (0.6% of their mean size), and by at most 0.03."], "outcome": "The top is a saddle that was converged on DFT's forces, with a negative curvature along its mode. DFT relaxations from its two sides gave the structures before and after it. Those could stop at 0.05 eV/Å, so either may be a shelf and no true minimum.", "top_above_the_reactants_eV": {"rev-vdW-DF2": 1.35, "r²SCAN+rVV10": 1.48, "optB88-vdW": 1.32, "RPBE": 1.33, "range": "0.16 eV, 12% of their mean size (0.16 eV without RPBE)"}, "top_above_the_free_molecule_eV": {"rev-vdW-DF2": -2.14, "r²SCAN+rVV10": -2.51, "optB88-vdW": -2.17, "RPBE": 0.05, "range": "2.56 eV, 149% of their mean size (0.37 eV without RPBE)", "signs": "differ, but only by RPBE's"}, "reaction_energy_eV": {"rev-vdW-DF2": 0.2, "r²SCAN+rVV10": 0.12, "optB88-vdW": 0.22, "RPBE": 0.18, "range": "0.10 eV, 56% of their mean size (0.10 eV without RPBE)", "signs": "agree"}, "rates": {"about": "By transition-state theory, at kT/h over the highest in free energy of the top and the two sides, with no tunnelling, diffusion or count of equivalent paths. Where two fragments meet, a constant is per site, and is to be multiplied by both coverages. The adsorbate's atoms vibrate harmonically on a rigid slab, with imaginary modes and those under 50 cm⁻¹ raised to that, which understates the entropy of what is loosely bound.", "°C": [200, 300, 400], "forward": {"rev-vdW-DF2_zero_point_change_to_the_top_eV": -0.21, "rev-vdW-DF2_prefactor_over_the_top_at_300_°C_per_s": "9.1e+12", "log10_rate_constant_per_s": {"rev-vdW-DF2": [0.8, 3.0, 4.5], "r²SCAN+rVV10": [-0.7, 1.8, 3.5], "optB88-vdW": [1.1, 3.2, 4.8], "RPBE": [1.0, 3.1, 4.7], "range": [1.8, 1.4, 1.3], "range_without_RPBE": [1.8, 1.4, 1.3]}}, "backward": {"rev-vdW-DF2_zero_point_change_to_the_top_eV": -0.09, "rev-vdW-DF2_prefactor_over_the_top_at_300_°C_per_s": "3.6e+12", "log10_rate_constant_per_s": {"rev-vdW-DF2": [1.2, 3.2, 4.6], "r²SCAN+rVV10": [-1.1, 1.3, 3.0], "optB88-vdW": [1.8, 3.7, 5.0], "RPBE": [1.1, 3.2, 4.6], "range": [2.9, 2.4, 2.0], "range_without_RPBE": [2.9, 2.4, 2.0]}}, "from_the_gas": {"about": "Of an ideal gas that is trapped at every collision, and then either leaves or takes this step, on 15 sites a nm².", "collisions_per_site_and_s_at_10_Pa": [6800.0, 6200.0, 5700.0], "log10_chance_per_collision": {"rev-vdW-DF2": [0.0, 0.0, 0.0], "r²SCAN+rVV10": [0.0, 0.0, 0.0], "optB88-vdW": [0.0, 0.0, 0.0], "RPBE": [-6.7, -6.8, -6.8], "range": [6.7, 6.8, 6.8], "range_without_RPBE": [0.0, 0.0, 0.0]}}}, "in_rev-vdW-DF2": {"apart": {"iPr-dad*": "N to 1 Si; C to 1 Si (×2); N to 1 Ni and 1 Si", "CH3CH(CH3)NCHCHNC(CH3)CH3*": "N to 1 Si; C to 1 Si (×2); N to 1 Ni and 1 Si", "H*": "H to 1 Si"}, "along_the_path": {"before": {"eV_against_the_top_on_the_structures_mesh": -1.35, "parting_C17–H18_Å": 1.1, "bonded": "N to 1 Si; C to 1 Si (×2); N to 1 Ni and 1 Si"}, "top": {"eV_against_the_top_on_the_structures_mesh": 0.0, "parting_C17–H18_Å": 1.71, "bonded": "N to 1 Si (×2); C to 1 Si (×2); H to 1 Si"}, "after": {"eV_against_the_top_on_the_structures_mesh": -1.06, "parting_C17–H18_Å": 3.75, "bonded": "N to 1 Si (×2); C to 1 Si (×2); H to 1 Si"}}, "at_the_top": {"bonds_to_the_slab_Å": {"N11–Si(s)": [1.77], "C12–Si(s)": [1.94], "C14–Si(s)": [1.97], "N16–Si(s)": [1.87], "H18–Si(s)": [1.67]}, "own_bonds_Å": {"C1–C5": 1.53, "C5–C7": 1.53, "C5–N11": 1.48, "N11–C12": 1.47, "C12–C14": 1.57, "C14–N16": 1.49, "N16–C17": 1.37, "C17–C19": 1.51, "C17–C23": 1.5}, "bader_charge_e": -2.66, "bader_charges_e": {"C1": 0.02, "C5": 0.36, "C7": 0.01, "N11": -1.36, "C12": -0.26, "C14": -0.28, "N16": -1.34, "C17": 0.44, "C19": 0.02, "C23": 0.02}, "work_function_eV": {"clean": 4.92, "with_it": 3.94}, "largest_move_of_a_slab_atom_Å": 0.54, "wavenumbers_cm-1": "894i 44 74 85 114 136 146 169 183 209 218 236 240 259 271 327 370 395 434 448 481 506 529 556 649 691 805 839 840 888 901 908 918 928 933 956 968 1014 1035 1062 1092 1105 1139 1156 1210 1236 1264 1265 1296 1329 1336 1343 1348 1357 1366 1409 1416 1426 1430 1431 1441 1443 1449 2868 2887 2889 2908 2923 2929 2938 2951 2969 2990 2997 3005 3009 3013 3027", "structure_Å": "C1 0.00 0.00 3.25; H2 0.90 0.12 2.63; H3 0.30 0.00 4.31; H4 -0.64 0.88 3.08; C5 -0.71 -1.31 2.89; H6 -1.59 -1.43 3.56; C7 0.20 -2.51 3.08; H8 -0.31 -3.45 2.82; H9 1.10 -2.43 2.45; H10 0.53 -2.57 4.13; N11 -1.24 -1.25 1.51; C12 -2.50 -0.52 1.35; H13 -2.57 0.24 2.15; C14 -3.75 -1.47 1.34; H15 -3.67 -2.15 2.22; N16 -5.14 -0.94 1.33; C17 -5.74 -0.29 2.38; H18 -6.55 0.95 1.52; C19 -7.03 -0.86 2.90; H20 -6.80 -1.74 3.54; H21 -7.69 -1.21 2.09; H22 -7.58 -0.13 3.51; C23 -4.90 0.49 3.34; H24 -4.30 1.26 2.81; H25 -5.53 0.99 4.09; H26 -4.20 -0.17 3.88; Si(s) -0.34 -1.62 0.03; Si(s) -2.58 0.40 -0.36; Si(s) -3.46 -2.56 -0.26; Si(s) -6.03 -1.07 -0.31; Si(s) -6.98 1.20 -0.07"}}, "notes": ["Whatever has over nine atoms other than H is in a wider cell than the rest. Each energy is taken against its own cell's clean slab.", "No barrier was sought between the gas and its adsorbed state."], "doubts": ["Some of these results are doubtful; see the notes after them."], "notes_on_the_results": {"doubts": ["iPr-dad* moves an atom of the slab by 0.82 Å, so it doesn't simply lie on the face as that was cut.", "CH3CH(CH3)NCHCHNC(CH3)CH3* moves an atom of the slab by 0.86 Å, so it doesn't simply lie on the face as that was cut."]}, "run_times": ["a search for a fragment's poses with the learned potential PET-MAD (146 atoms): 1,358 s on 16 vCPUs (AMD EPYC).", "a search for a step's saddles with the learned potential PET-MAD (146 atoms): 1,819 s on 16 vCPUs (AMD EPYC).", "rev-vdW-DF2 search for a saddle and its ends in our DFT code, with the learned potential PET-MAD choosing the steps, 2 runs (146 atoms): 700 to 1,233 s each on 16 vCPUs (AMD EPYC).", "rev-vdW-DF2 relaxation of a slab in our DFT code (120 atoms): 55 s on 16 vCPUs (AMD EPYC).", "rev-vdW-DF2 single point on a slab in our DFT code, with a search for lower electronic states, 3 runs (120 to 146 atoms): 33 to 584 s each on 16 vCPUs (AMD EPYC).", "r²SCAN+rVV10 single point on a slab in our DFT code, with a search for lower electronic states, 2 runs (120 to 146 atoms): 370 to 469 s each on 16 vCPUs (AMD EPYC, Intel Xeon).", "optB88-vdW single point on a slab in our DFT code, with a search for lower electronic states, 2 runs (120 to 146 atoms): 91 to 115 s each on 16 vCPUs (AMD EPYC).", "RPBE single point on a slab in our DFT code, with a search for lower electronic states, 2 runs (120 to 146 atoms): 73 to 180 s each on 16 vCPUs (AMD EPYC, Intel Xeon).", "searches for saddles and their ends with a learned potential, and not DFT (146 atoms): 28 s on one shared H100.", "rev-vdW-DF2 force constants of an adsorbate by finite differences in our DFT code, 5 runs (146 atoms): 711 to 956 s each on 16 vCPUs (AMD EPYC)."]}